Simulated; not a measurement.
{"formula": "Ba2NiTcO6", "space_group": "R-3m", "property": "band gap", "method": {"name": "HSE06, without phonons or spin–orbit coupling", "program": "dft", "known_error": "In our tests on 44 magnetic insulators of 3d metals, HSE06 missed the measured gap, mostly an edge of absorption, by 0.7 eV on average, and was usually too wide."}, "notes": ["The least direct gap is taken within one spin.", "HSE06's band edges were sought on its k-mesh, at points where the ground state's bands lie at or near their edges, and where its own levels pointed to a narrower gap. So a place that symmetry doesn't fix is usually taken from those bands, and is only rough.", "An atomic sphere holds only a third to three quarters of a 4d or 5d ion's spin.", "Coordinates of k are in the reciprocal axes of the conventional cell.", "The remaining notes are on the crystal's structure and ground state.", "r²SCAN+U can choose the wrong magnetic order, or give one to a crystal that really has none."], "caution": "Some of these results are doubtful; see the notes after them.", "values": {"band_gap_eV": 1.29, "gap_type": "indirect", "valence_top_at": "near k = (0.37, 0.21, 0.53)", "conduction_bottom_at": "zone-boundary point k = (0, 0.5, 1)", "least_direct_gap_eV": 1.37, "least_direct_gap_at": "near k = (0.46, 0, 1.03)", "sizes_of_the_largest_moments_within_atomic_spheres_μB": {"Ni": 1.7, "Tc": 0.58}}, "structure": {"cell": {"a": 5.757, "c": 28.22}, "sites": [["Ba", "6c", 0, 0, 0.1273], ["Ba", "6c", 0, 0, 0.2857], ["Ni", "6c", 0, 0, 0.4073], ["Tc", "3a", 0, 0, 0], ["Tc", "3b", 0, 0, 0.5], ["O", "18h", 0.1543, 0.8457, 0.4593], ["O", "18h", 0.1584, 0.8416, 0.0383]], "relaxed_in": "r²SCAN+U (U = 2.4 eV on Ni)", "starting_structure": "a calculated one from the Alexandria database"}, "ground_state": {"method": "r²SCAN+U", "program": "dft", "energy_above_hull_meV_per_atom": 17, "band_gap_eV": 0.19, "magnetic_order": "ferromagnetic", "kind_of_order_is_decided_in_this_method": false}, "notes_on_the_results": {"notes": ["Those differ slightly, which adds to the error of any difference between the runs, and can by itself fail a check.", "Both edges belong to the majority spin.", "HSE06's state is the lower of two that were found with the d or f orbitals filled differently, by 20 meV per atom.", "HSE06 can hold up moments and open a false gap in a compound of a 4d or 5d metal that is really a metal, as many ruthenates and molybdates are.", "The remaining notes are on the crystal's structure and ground state.", "The crystal lies 17 meV per atom above another structure of this formula, one from our own calculations in space group Fm-3m.", "The magnetic order is undecided, since the lowest states are too close to rank with confidence."]}, "run_times": {"this_property": ["HSE06 single point with band energies (20 atoms, 32 k-points, bands at 2 k-points, spin-polarised): 3.6 min on 16 vCPUs (Intel Xeon).", "PBEsol+U single point, 2 runs (20 atoms, 16 k-points, spin-polarised): 14 s each on 4 vCPUs (Intel Xeon).", "PBEsol+U search for the lowest filling of the orbitals (20 atoms, 16 k-points, spin-polarised, light settings): 4.8 min on 4 vCPUs (Intel Xeon).", "HSE06 single point with band energies, 3 runs (20 atoms, 32 k-points, spin-polarised): from 72 s (bands at 7 k-points) to 2.2 min (bands at 2 k-points) on 16 vCPUs, summing to 5.2 min.", "Together these used 2.7 vCPU-hours."]}}